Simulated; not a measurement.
{"formula": "Ag2ZnSiS4", "space_group": "Pmn2_1", "property": "point defect", "of": {"defect": "F on S's site", "site": ["S", "2a", 0, 0.3909, 0.8452]}, "method": {"name": "HSE06 supercell at one k-point, with the atoms held where r²SCAN left them after a search in PBEsol, and corrected for its size", "program": "VASP 6.6.1, with our DFT code for the band gap and the permittivities, and pydefect 0.10.1 for the correction"}, "notes": ["Only the nearest neighbours are listed, so longer bonds may be left out.", "The remaining notes are on the crystal's structure and ground state.", "r²SCAN puts Cu's and Ag's filled d levels too high, so such a compound's gap is typically 0.6 to 1.1 eV too narrow, and can close."], "caution": "Some of these results are doubtful; see the notes after them.", "values": {"host_band_gap_eV": 2.54, "stable_charges": [1, -1], "transition_levels": [{"charges": "+1/-1", "above_valence_band_eV": 2.04, "below_conduction_band_eV": 0.5}]}, "structure": {"cell": {"a": 7.321, "b": 7.045, "c": 6.444}, "sites": [["Ag", "4b", 0.2395, 0.1662, 0], ["Zn", "2a", 0, 0.3614, 0.4809], ["Si", "2a", 0, 0.6637, 0.9849], ["S", "2a", 0, 0.3909, 0.8452], ["S", "2a", 0, 0.6522, 0.3152], ["S", "4b", 0.2387, 0.8196, 0.8904]], "relaxed_in": "r²SCAN", "starting_structure": "a calculated one from the Open Quantum Materials Database"}, "ground_state": {"method": "r²SCAN", "program": "our DFT code", "energy_above_hull_meV_per_atom": 14, "magnetic_order": "none"}, "notes_on_the_results": {"notes": ["Charges from +1 to −1 were calculated, in a supercell of 48 atoms whose images lie 9.5 Å apart. There, at one mean-value k-point, away from Γ, VASP relaxed 14 defect structures with PBEsol, and then, with r²SCAN, the best at each charge that the defect held. A relaxation stops, often at its first step in the second functional, once it is predicted to gain under 4 meV more in the first or 8 meV in the second, and that gain is counted. One that runs out of steps may have up to 50 meV left. The size correction (after Kumagai and Oba) uses a static permittivity of 7.9 to 8.8 by axis. Of three sites it is on the one that is lowest at a charge of +1, by 0.18 and 0.25 eV in PBEsol. Its other charges were started only there, and on another site its levels may differ.", "VASP then ran HSE06 on three of the defect's structures and on the perfect cell, with the atoms held. Those are the states that were stable in r²SCAN or might become so, and the hybrid hasn't tested any other charge. The valence-band top is the perfect cell's highest level, moved by r²SCAN's step from its k-point to the true top, and the gap of 2.5 eV is HSE06's by our DFT code.", "As the Fermi level rises through the gap, the defect's charge goes from +1 to −1. (+1/−1) lies 2.04 eV above the valence-band top and 0.50 eV below the conduction-band bottom. It takes more than one electron at once (negative U), and there the charge 0 lies 0.45 eV higher by a hydrogen-like estimate.", "Counting from the valence-band top, the study from r²SCAN's energies, in the same gap, has (+1/−1) at 1.88 eV.", "At a charge of +1, it has 1 Si at 1.61 Å, where S had 1 Si at 2.12 Å, 1 Zn at 2.36 Å and 2 Ag at 2.56 Å (of which 2 Ag are now 3.49 Å away and 1 Zn is now 3.48 Å away), and lies 0.7 Å off the site. At a charge of −1, it has 1 Si at 1.81 Å and 1 Zn at 2.07 Å, where S had 1 Si at 2.12 Å, 1 Zn at 2.36 Å and 2 Ag at 2.56 Å (of which 2 Ag are now 2.97 Å away), and lies 1.3 Å off the site, and 2 Ag atoms have moved 0.8 Å towards the defect's site.", "HSE06 often makes so wide a gap too narrow, by a few tenths of an eV or, in the widest, by over 2 eV, so levels may lie further from one edge or both than is given, and one just inside the true gap may be missed.", "The remaining notes are on the crystal's structure and ground state.", "The crystal lies 14 meV per atom above another structure of this formula, one from the Materials Project in space group Pc."], "on_the_method": {"known_error": "Twenty donors' levels were 0.13 eV from measured ones on average, but the eight deeper than 0.1 eV were 0.3 off and the worst 1.2."}}, "run_times": {"this_property": ["Our DFT code, r²SCAN single point (16 atoms, 36 k-points): 12 s on 4 vCPUs (AMD EPYC).", "Our DFT code, HSE06 single point (16 atoms, 36 k-points): 84 s on 16 vCPUs (AMD EPYC).", "Our DFT code, r²SCAN single point with band energies (16 atoms, 54 k-points, bands at 4 k-points): 16 s on 4 vCPUs (AMD EPYC).", "Our DFT code, r²SCAN DFPT Γ-point phonons, permittivity and Born charges with their ground state (16 atoms, 48 k-points, 150-point k-mesh for the density and further k-points of its own for the field's response): 2.2 min on 16 vCPUs (AMD EPYC).", "pydefect, finite-size charge corrections, 18 runs: 2 to 3 s each on 4 vCPUs (AMD EPYC), summing to 38 s.", "Its runs, timed or not, include those on the perfect crystal, and the semilocal search for the defect's structures."]}}